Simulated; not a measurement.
{"formula": "MnRh14Pt", "space_group": "P4/mmm", "property": "altermagnetism and spin splitting", "method": {"name": "r²SCAN", "program": "dft", "known_error": "Its classing of a given order agreed with a second analysis for all 137 antiferromagnets in our tests, so it is as sure as the calculated order and structure."}, "notes": ["The values leave out spin–orbit coupling.", "The remaining notes are on the crystal's structure and ground state.", "r²SCAN can give a metal moments that are too large, or that the real one lacks, and can choose the wrong order."], "values": {"is_altermagnet": false, "largest_spin_moment_within_a_sphere_μB": 3.83}, "structure": {"cell": {"a": 5.386, "c": 7.627}, "sites": [["Mn", "1a", 0, 0, 0], ["Rh", "1b", 0, 0, 0.5], ["Rh", "1d", 0.5, 0.5, 0.5], ["Rh", "2e", 0, 0.5, 0.5], ["Rh", "2f", 0, 0.5, 0], ["Rh", "8r", 0.249, 0.249, 0.2525], ["Pt", "1c", 0.5, 0.5, 0]], "relaxed_in": "r²SCAN", "starting_structure": "a calculated one from the Alexandria database"}, "ground_state": {"method": "r²SCAN", "program": "dft", "energy_above_hull_meV_per_atom": 31, "magnetic_order": "antiferromagnetic"}, "notes_on_the_results": {"notes": ["In the calculated order, spins are opposed in all of the Mn–Mn pairs at 5.39 Å and in 1/3 at 7.62 Å. The real crystal's pattern can be another.", "It isn't an altermagnet, since a translation takes one spin's atoms to the other's, which makes the two spins' bands the same at every k-point. None of the orders that were searched is one."]}}